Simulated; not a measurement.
{"formula": "Na2CaMgSb2", "space_group": "Pmc2_1", "property": "Mössbauer parameters", "of": {"nucleus": "121Sb"}, "method": {"name": "r²SCAN+rVV10", "program": "dft", "known_error": "In our tests its isomer shifts missed 16 measured ones by 0.5 mm/s on average, and its quadrupole couplings missed 83 measured ones of various elements, three of them Sb's, by 10% in the median."}, "notes": ["The parameters are for atoms at rest. Velocities are for the γ ray of 37.13 keV. The coupling is eQVzz, for the ground level's tabulated quadrupole moment Q of −543 mb (Stone, IAEA, INDC(NDS)-0833, 2021). A site's number counts its element's sites in the structure's order.", "The isomer shift is against InSb, from the density at the nucleus by a straight line that is fitted to the measured shifts of 16 sites. In our tests that line put InSb itself at +0.47 mm/s, and not at zero. How well it ranks similar crystals hasn't been tested.", "Spin–orbit coupling is left out, which can move the gradients at and beside Sb. In our tests it moved some heavy elements' by next to nothing, and Bi's in Bi₂Se₃ by over half.", "Where the asymmetry is near 1, the signs and Vzz's axis say little.", "The remaining notes are on the crystal's structure and ground state.", "The gap in r²SCAN+rVV10 is typically 20 to 30% too narrow, by our tests.", "With spin–orbit coupling a gap in r²SCAN+rVV10 is usually too narrow, so it needn't be nearer the real one than the gap without."], "values": {"sites": {"Sb1": {"isomer_shift_mm_per_s": 1.3, "quadrupole_coupling_mm_per_s": 3.32, "Vzz_1e21_V_per_m2": -7.56, "asymmetry": 0.02, "Vzz_axis": "at 87° to its shortest bond (to Mg)"}, "Sb2": {"isomer_shift_mm_per_s": 1.53, "quadrupole_coupling_mm_per_s": -3.17, "Vzz_1e21_V_per_m2": 7.22, "asymmetry": 0.89, "Vzz_axis": "at 13° to its shortest bond (to Mg)"}}, "mean_isomer_shift_mm_per_s": 1.42}, "structure": {"cell": {"a": 4.706, "b": 9.037, "c": 7.773}, "sites": [["Na", "2a", 0, 0.1656, 0], ["Na", "2b", 0.5, 0.0827, 0.3184], ["Ca", "2a", 0, 0.4437, 0.3605], ["Mg", "2b", 0.5, 0.3129, 0.7021], ["Sb", "2a", 0, 0.1629, 0.601], ["Sb", "2b", 0.5, 0.3819, 0.0749]], "relaxed_in": "r²SCAN+rVV10", "starting_structure": "a calculated one, made by putting other elements into a structure from the Materials Project or the Crystallography Open Database and relaxing it with the learned potential PET-OMat"}, "ground_state": {"method": "r²SCAN+rVV10", "program": "dft", "energy_above_hull_meV_per_atom": 0, "magnetic_order": "none"}, "notes_on_the_results": {"notes": ["By Löwdin's projections, Sb1's valence shell holds 1.72 s and 4.75 p electrons, of which the p orbital along the axis of Vzz holds 1.62 electrons, and the two across it 1.57 each on average; Sb2's valence shell holds 1.66 s and 4.61 p electrons, of which the p orbital along the axis of Vzz holds 1.53 electrons, and the two across it 1.54 each on average. These counts move charge from anions to cations, so they compare only between sites with like neighbours, and to about 0.03 electron. In our tests an imbalance of under 0.2 electron followed the gradient poorly. In a few test crystals an s electron was worth about −19 mm/s of shift, and a p electron +1."]}, "run_times": {"this_property": ["r²SCAN+rVV10 single point with electric field gradients (12 atoms, 128 k-points): 67 s on 4 vCPUs (Intel Xeon).", "r²SCAN+rVV10 single point (12 atoms, 128 k-points): 1.9 min on 4 vCPUs (Intel Xeon).", "Together these used 12 vCPU-minutes."]}}